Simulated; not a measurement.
{"film": "amorphous Ga–Zn oxide (Ga:Zn = 2:1)", "defect": "an oxygen vacancy", "method": "Plane-wave PAW DFT in VASP 6.6.1, with the potentials In_d, Ga_d_GW, Zn, O and H, at 450 eV, in a periodic amorphous cell of about 72 metal atoms, made self-consistent at the one k-point (¼, ¼, ¼). Each run begins with a rough one in PBEsol, which in a charged cell gives a BRMIX warning, as it starts from neutral atoms. Every run is a single point at a structure that r²SCAN relaxed in our DFT code, in a cell that a learned potential had quenched. A defect's structure is a minimum from a search about one site. It needn't be the lowest there, nor its charge the stable one. The cell has one defect for about 100 O, and a uniform background cancels any charge. Its O are matched to the perfect film's by the least movement, which also names any vacant site, and a distance from the defect is from the nearest of that site and its H. r²SCAN and LAK are meta-GGAs, and HSE06 is a screened hybrid. A quadrupole coupling, as NMR sees it, is C_Q = eQV_zz/h, where V_zz is the largest principal value in size of the electric field gradient at the nucleus, with the atoms at rest and no spin. η is that tensor's asymmetry, from 0 to 1, and near 1 the sign of C_Q means little. Q is 2.85783 for ²H, −25.58 for ¹⁷O, 772 for ¹¹⁵In, 107 for ⁷¹Ga and 122 for ⁶⁷Zn, in mb (Pyykkö, Mol. Phys. 116, 1328, 2018), the last good to 8%. The cores are frozen, so their polarisation is left out. The atoms described are any H, any hydroxyl's O, the nearest metal to any H on metal and, where electrons are trapped, the nearby metal or pair of metals whose spheres gain most s electrons in r²SCAN. Beside an H, those must also match the metals that hold the electrons in our DFT code. If that leaves no O or no metal, the most changed one is added, which is that within 4 Å whose 1s level the defect moves most, up or down. In, Ga and Zn count as bonded to O within 2.65, 2.35 and 2.5 Å, and to H within 2.45, 2.2 and 2.25, and H to O within 1.3.", "film's_making": "The film is modelled by 8 cubic, periodic and stoichiometric cells of 168 atoms, with no surface and no hydrogen of their own. A learned potential cooled each from a melt, at 10 K/ps from 1,900 to 700 K, at no pressure. r²SCAN relaxed the cells to zero pressure, though a cube keeps a shear stress of about 1 GPa, and aged them: it put a vacancy (neutral, and +2) or a proton at each O, or a hydride beside each metal atom, relaxed, undid that and relaxed again, and kept any form that was over 0.04 eV lower with no O–O or metal–metal bond. A wider search can still find lower ones. A sputtered or ALD film isn't made so, and its structure may differ.", "known_errors": "Against PySCF's r²SCAN with all electrons in 11 small molecules, the gradients at In, Ga and Zn were on average 10 to 12% too small with the usual potentials, and 2 to 4% with semicore ones, which free the next s and p shells. With either they were about 4% too small at O, and 3% too large at H. In four cells of amorphous InGaZnO₄, semicore potentials raised In's by 10%, Ga's by 9% and Zn's by 4%. No value here is corrected for that. In five defects' cells with the usual potentials, a cutoff of 600 eV or four k-points moved an element's in r²SCAN by under 1% on average. No larger cell was tried, and no second code has repeated a film.", "lab_check": "Against seven measured couplings of Zn, Ga and O in crystalline oxides and hydroxides, r²SCAN's median miss was 20%, which misses our bar of 15%, LAK's 20% and HSE06's 18%. r²SCAN's were 20 to 26% too small at three Ga, 43% at the one Zn, and up to 17% too large at three O. With semicore potentials, which we tried afterwards, its median miss was 18%. We found none at In or H, or in a film.", "series": "Quadrupole couplings: oxygen vacancies in amorphous Ga–Zn oxide (Ga:Zn = 2:1)", "cell": {"name": "cell 8, site 160", "atoms_with_no_defect": "Ga48 Zn24 O96", "side_Å": 12.94, "film's_density_g/cm³": 5.08}, "charge": "+2", "metals_about_the_vacant_site_in_the_perfect_film": "Ga2Zn", "atoms_within_4_Å_of_the_defect_or_described_below,_by_their_numbers_in_this_cell,_xyz_in_Å": "the vacant site: 0.00 0.00 0.00; Zn 60: 0.56 1.69 -0.66; Ga 33: 0.88 -1.69 -0.29; O 108: 1.91 -0.12 -0.60; O 165: -0.87 -2.36 -0.19; O 100: -2.24 -0.21 1.65; O 152: -1.19 2.28 -1.19; O 91: 0.51 -1.65 2.43; Ga 19: -2.46 -1.62 0.48; O 74: 1.00 2.67 0.95; O 83: 1.08 -2.02 -2.10; Zn 69: -0.99 -0.54 3.07; O 151: 2.57 0.55 2.09; O 137: -3.19 -0.73 -0.96; Ga 7: 3.45 0.37 0.52; O 98: 1.90 -2.95 0.57; Ga 29: 2.40 -0.70 -2.55; Ga 46: 1.37 1.98 2.65; O 158: 1.84 2.64 -1.70; O 89: -1.46 0.07 -3.38; Ga 23: -1.90 1.73 -2.75; O 136: 0.54 0.62 3.67; Ga 0: 2.00 -0.75 3.30; O 92: 1.40 0.41 -3.65", "nuclei": [{"nucleus": "¹⁷O of atom 108", "is": "the most changed O within 4 Å", "neighbours_(and_how_many_O_each_metal_has)": "Ga at 1.91 Å (4 O), Ga at 1.97 Å (4 O), Ga at 2.09 Å (5 O), Zn at 2.25 Å (4 O)", "from_the_defect_Å": 2.0, "in_the_perfect_film": "Ga at 1.84 Å (4 O), Ga at 1.86 Å (5 O), Ga at 1.96 Å (5 O)", "moved_from_there_Å": 0.91, "in_the_perfect_film_in_r²SCAN": {"C_Q_MHz": 4.73, "η": 0.65}, "C_Q_MHz": {"r²SCAN": -3.02, "LAK": -2.98, "HSE06": -3.07}, "η": {"r²SCAN": 0.31, "LAK": 0.28, "HSE06": 0.34}}, {"nucleus": "⁷¹Ga of atom 33", "is": "the most changed metal within 4 Å", "neighbours": "O at 1.83, 1.85, 1.88 and 1.91 Å; nearest metal Ga at 2.90 Å", "from_the_defect_Å": 1.93, "in_the_perfect_film": "O at 1.84, 1.87, 1.87, 1.96 and 2.10 Å; nearest metal Ga at 2.81 Å", "moved_from_there_Å": 0.17, "in_the_perfect_film_in_r²SCAN": {"C_Q_MHz": -18.4, "η": 0.24}, "C_Q_MHz": {"r²SCAN": 18.5, "LAK": 18.5, "HSE06": 19.1}, "η": {"r²SCAN": 0.2, "LAK": 0.2, "HSE06": 0.22}}], "other_atoms_within_4_Å": {"columns": "the atom (and its neighbours), its distance from the defect in Å, C_Q in MHz in the perfect film in r²SCAN, the same here in r²SCAN, LAK and HSE06, and η here in r²SCAN", "rows": ["Zn 60 (4 O) 1.90 20.3 23.1 23.4 23.4 0.50", "O 165 (Ga3) 2.53 4.86 6.42 6.11 6.57 0.33", "O 100 (Ga2Zn) 2.79 5.33 5.11 4.76 5.29 0.25", "O 152 (GaZn2) 2.83 4.85 5.52 5.16 5.64 0.06", "O 91 (Ga2Zn) 2.98 4.72 3.29 3.06 3.47 0.77", "Ga 19 (4 O) 2.99 16.9 16.4 16.3 17.0 0.82", "O 74 (Ga2Zn) 3.01 2.73 3.48 3.17 3.68 0.24", "O 83 (Ga3) 3.11 4.40 4.59 4.24 4.82 0.61", "Zn 69 (4 O) 3.27 24.1 25.7 26.2 26.1 0.10", "O 151 (Ga3) 3.36 5.22 4.94 4.60 5.13 0.70", "O 137 (Ga2Zn) 3.41 5.15 5.65 5.21 5.88 0.79", "Ga 7 (4 O) 3.51 -5.3 16.5 16.6 17.4 0.97", "O 98 (Ga3) 3.56 5.94 5.50 5.20 5.68 0.40", "Ga 29 (5 O) 3.57 11.3 15.8 15.9 16.5 0.44", "Ga 46 (5 O) 3.58 16.4 14.3 14.4 14.7 0.48", "O 158 (Ga2Zn) 3.64 5.28 5.18 4.80 5.42 0.89", "O 89 (Ga2Zn) 3.68 5.43 5.40 4.89 5.65 0.67", "Ga 23 (4 O) 3.76 -18.3 -15.7 -15.6 -16.4 0.31", "O 136 (Ga2Zn2) 3.77 -2.83 -2.34 -2.17 -2.45 0.75", "Ga 0 (5 O) 3.93 -9.7 -10.3 -10.4 -10.7 0.97", "O 92 (Ga3) 3.93 5.12 5.06 4.65 5.30 0.57"]}, "run_times": ["r²SCAN ground state, with core levels and field gradients, in VASP, 2 runs (167 to 168 atoms): 508 to 736 s each on 16 vCPUs (AMD EPYC, Intel Xeon).", "LAK ground state, with core levels and field gradients, in VASP (167 atoms): 437 s on 16 vCPUs (Intel Xeon).", "HSE06 ground state, with core levels and field gradients, in VASP (167 atoms): 3,480 s on 16 vCPUs (AMD EPYC)."]}